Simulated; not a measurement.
{"material": "amorphous SiO₂/largely crystalline HfO₂ with an oxide layer of Y, at 10.9×10¹⁴ cations/cm²", "family": "thinner and thicker dipole layers between amorphous silica and largely crystalline hafnia", "design": {"dopant": "Y", "codopant": null, "share": 50, "cations": 12}, "added_cations_1e14_per_cm2": {"Y": 10.88}, "method": "Learned potentials made this structure. NEP89 quenched the two films, and PET-MAD relaxed them, and then, with every mass set to 25 u, melted the middle of the stack at 5000 K, held it at 3200 K for 4.5 ps, cooled it to 1400 K in 9 ps and then to 100 K, and relaxed it. r²SCAN at 500 eV (PAW, Γ point, dipole correction) then relaxed it for up to 12 steps, towards 0.12 eV/Å. Atoms tagged 0 stayed where the potentials put them, and those tagged 2 moved as one body. The undoped stacks' and crystalline oxides' values were calculated beforehand in the DFT code, with the same PAW files. A threshold shift is the vacuum step of a blank, which is the same stack with a layer of HfO₂, less this stack's. The blank's layer has as many cations as this one. What HSE06 adds to the blank is taken from a blank with eight. No cell was tested for whether bonds still join the silica to the hafnia.", "check_against_measurements": "At this dose the method failed its check. With La, Al and Y, mean shifts from the blank were 0.37 V off, where predicting no shift gives 0.29, though the three came out in the measured order. From the stack with no layer, which wasn't the check's zero, they were 0.20 V off. The measured values were interpolated or scaled from other doses, and the other elements and quantities are unchecked at this one. Measured with Y alone, in other stacks: −0.14 V for 0.1 nm of its oxide, and −0.22 V for 0.7 nm (Zheng et al., IEEE Transactions on Electron Devices, 2022).", "limits": "There is no silicon channel, gate metal or fixed charge, and the layer was put at the interface by hand. The potentials have no explicit long-range electrostatics. PET-MAD's energies favour large dipoles more than r²SCAN's do, so it probably exaggerates differences between layers. The slab's free faces can set its gap. The melt's height is fixed by an assumed volume for each oxide, which the added thickness mostly repeats.", "note": "This is one small glass. Its step scatters from glass to glass by 0.6 to 1.2 V, depending on the layer, so only the mean of many is a prediction. A state's shares are as the DFT code divides it among the atoms, and another division would give other shares.", "zero_of_the_shifts": "The blank only adds HfO₂ to HfO₂, which should shift nothing, yet its vacuum step lies 0.41 ± 0.05 V from that of the stack with no layer, for an unknown cause. So the zero of these shifts is unsure by about that much, and those from the blank were mostly more negative than the measured ones.", "threshold_shift_of_all_cells_V": {"mean": -0.667, "standard_error": 0.079, "cells": 128, "mean_from_the_stack_with_no_layer": -0.257}, "r2SCAN": {"vacuum_step_hafnia_less_silica_eV": 0.001, "slab_gap_eV": 3.683, "highest_filled_state_shares": {"O": 0.96, "Si": 0.0, "Hf": 0.04, "Y": 0.0}, "lowest_empty_state_shares": {"O": 0.6, "Si": 0.02, "Hf": 0.21, "Y": 0.17}, "threshold_shift_V": -1.728, "largest_force_left_eV_per_angstrom": 0.077, "dopants": {"Y": {"effective_coordination_number": 4.91, "oxygen_bond_angstrom": 2.24, "share_of_its_oxygens_on_Si": 0.29, "share_of_its_oxygens_on_Hf": 0.76}}, "Si_O_Si_bridges": 42, "oxygens_on_one_Si": 12, "O_O_bonds": 0}, "structure_from_the_learned_potentials": {"cell_angstrom": [10.5, 10.5, 31.0], "elements": "O O O Si O Si Si Si Si O O O Si O O Si O O Si O Si O O Si O Si O Si O Si O O O O O Si O O Si O Si O O O O O O Si O O O O O O O Si O Si Si Si Si O Si O O O O O Si O O O O Hf O Hf Hf O O O O O O O O O Hf Hf O O O Hf O Hf O O O O Hf O Hf O O O Hf O Hf Hf O O O O Hf Hf Hf O Hf Hf O Hf O O O Hf Hf Hf O O O Hf O Hf O O O O O O O O Hf O O O O Y O Y O Y Y Y O O O O Y O Y O Y Y Y O O O O O O O O O Y Y", "tags": "101001111001011111000011000010001111110101010010000100011110101101010100221221221222211121211122222122112111212212211112111122121221112121111222111111111111111111111111111111", "positions_angstrom": [[2.802, 5.229, 10.398], [8.64, 5.703, 7.77], [2.254, 9.805, 9.312], [5.654, 4.928, 6.96], [6.681, 10.021, 9.069], [6.101, 1.023, 9.322], [8.845, 1.277, 15.515], [3.455, 4.975, 11.846], [1.572, 4.8, 9.466], [6.353, 4.644, 8.406], [8.553, 8.902, 7.652], [10.151, 2.268, 15.39], [1.719, 0.686, 8.751], [7.831, 0.349, 12.186], [7.276, 5.993, 11.966], [8.474, 1.008, 10.864], [4.883, 1.27, 10.336], [1.228, 2.343, 12.855], [2.967, 1.622, 6.182], [2.766, 3.223, 5.871], [8.082, 9.222, 9.149], [2.188, 3.916, 8.24], [8.045, 7.944, 10.184], [1.666, 1.228, 11.78], [8.873, 7.211, 5.623], [7.969, 4.474, 8.617], [9.904, 9.843, 5.611], [2.728, 4.519, 6.824], [4.542, 3.19, 20.46], [0.227, 0.651, 6.152], [0.451, 7.987, 6.992], [4.494, 1.259, 5.688], [0.895, 10.422, 12.357], [9.116, 10.226, 10.022], [8.461, 4.374, 10.14], [2.6, 8.275, 9.644], [1.523, 1.508, 10.164], [6.023, 8.32, 11.933], [8.563, 2.838, 6.229], [9.558, 2.124, 11.158], [8.208, 5.837, 6.199], [7.354, 1.777, 10.006], [2.876, 1.287, 7.776], [5.761, 1.842, 12.808], [8.455, 3.114, 7.842], [5.592, 3.574, 6.095], [9.494, 4.248, 12.632], [9.53, 8.482, 6.438], [0.432, 0.506, 7.767], [6.58, 5.996, 6.152], [1.726, 0.815, 5.49], [1.463, 7.769, 10.656], [4.114, 5.325, 7.086], [0.811, 6.047, 8.778], [7.326, 1.817, 5.813], [7.43, 7.545, 11.72], [3.617, 8.293, 13.006], [4.506, 1.915, 11.779], [4.53, 7.721, 11.802], [1.43, 6.865, 7.526], [6.884, 0.826, 13.443], [1.761, 5.754, 6.375], [9.625, 3.751, 11.101], [0.538, 4.073, 10.435], [8.563, 4.352, 5.543], [4.605, 6.1, 11.966], [5.712, 1.647, 7.927], [4.05, 8.161, 10.332], [5.797, 2.002, 6.356], [8.493, 8.169, 12.765], [2.737, 7.598, 8.157], [9.898, 2.016, 5.848], [8.23, 3.043, 23.697], [9.703, 10.042, 25.082], [0.026, 4.081, 17.661], [9.705, 3.042, 25.082], [1.866, 8.292, 23.978], [8.041, 6.088, 18.759], [0.499, 4.79, 25.449], [2.979, 6.542, 23.694], [1.974, 1.276, 21.782], [5.7, 6.544, 23.5], [8.558, 1.293, 25.51], [3.307, 4.792, 25.508], [8.228, 6.545, 23.698], [9.61, 4.477, 20.706], [1.085, 9.976, 21.082], [6.854, 5.62, 16.551], [0.498, 8.292, 25.452], [1.632, 4.745, 21.796], [5.699, 10.042, 23.501], [7.226, 6.811, 20.797], [1.382, 0.683, 16.924], [9.622, 7.807, 18.872], [0.452, 3.041, 23.494], [5.747, 1.292, 25.457], [2.981, 3.042, 23.693], [8.558, 8.294, 25.51], [4.453, 3.041, 25.084], [1.455, 8.088, 21.728], [7.116, 1.293, 23.986], [3.306, 1.293, 25.507], [2.604, 4.529, 17.703], [9.894, 0.613, 21.004], [7.118, 4.793, 23.984], [3.68, 1.99, 18.047], [2.271, 7.331, 14.24], [8.847, 4.268, 18.826], [0.45, 10.041, 23.495], [2.771, 10.246, 19.828], [0.45, 6.542, 23.495], [8.559, 4.795, 25.509], [3.194, 1.704, 19.977], [7.114, 8.293, 23.987], [1.868, 4.79, 23.978], [6.904, 5.008, 21.709], [0.426, 6.261, 21.388], [1.109, 5.906, 17.399], [2.409, 9.079, 15.327], [4.45, 10.042, 25.085], [0.493, 6.312, 19.333], [7.899, 8.755, 19.183], [9.2, 7.289, 20.917], [6.013, 8.809, 18.379], [1.867, 1.292, 23.978], [9.704, 6.542, 25.081], [1.449, 5.765, 15.414], [5.748, 4.791, 25.454], [7.017, 8.417, 21.84], [4.451, 6.541, 25.084], [5.702, 3.041, 23.5], [1.704, 2.606, 17.372], [4.505, 9.476, 17.259], [8.21, 5.957, 15.0], [3.306, 8.292, 25.506], [6.208, 0.198, 19.207], [0.498, 1.293, 25.449], [6.978, 1.406, 21.895], [0.438, 9.207, 19.255], [2.297, 2.97, 15.449], [6.277, 3.143, 21.35], [2.978, 10.042, 23.694], [8.227, 10.043, 23.698], [5.746, 8.292, 25.459], [9.504, 10.312, 15.07], [7.41, 4.582, 13.492], [7.819, 1.868, 14.31], [3.89, 5.716, 19.078], [7.953, 1.141, 16.842], [6.338, 2.002, 17.947], [2.325, 9.379, 17.772], [0.725, 3.953, 14.129], [7.413, 2.966, 19.646], [2.473, 5.209, 13.128], [4.001, 6.788, 15.198], [0.4, 7.856, 13.717], [1.153, 0.539, 14.734], [2.626, 7.138, 18.022], [9.086, 8.012, 14.936], [5.89, 4.592, 15.06], [10.397, 8.662, 11.71], [3.795, 4.718, 15.701], [4.87, 8.771, 15.232], [6.619, 7.818, 16.641], [3.248, 1.004, 12.213], [5.123, 5.211, 17.513], [4.134, 3.492, 11.812], [7.608, 3.906, 17.232], [5.527, 7.256, 19.617], [10.15, 7.425, 16.956], [6.28, 10.153, 14.311], [1.48, 2.497, 19.465], [0.264, 2.763, 21.338], [7.851, 10.246, 20.913]]}, "structure_after_r2SCAN": {"cell_angstrom": [10.5, 10.5, 31.0], "elements": "O O O Si O Si Si Si Si O O O Si O O Si O O Si O Si O O Si O Si O Si O Si O O O O O Si O O Si O Si O O O O O O Si O O O O O O O Si O Si Si Si Si O Si O O O O O Si O O O O Hf O Hf Hf O O O O O O O O O Hf Hf O O O Hf O Hf O O O O Hf O Hf O O O Hf O Hf Hf O O O O Hf Hf Hf O Hf Hf O Hf O O O Hf Hf Hf O O O Hf O Hf O O O O O O O O Hf O O O O Y O Y O Y Y Y O O O O Y O Y O Y Y Y O O O O O O O O O Y Y", "tags": "101001111001011111000011000010001111110101010010000100011110101101010100221221221222211121211122222122112111212212211112111122121221112121111222111111111111111111111111111111", "positions_angstrom": [[2.908, 5.254, 10.294], [8.64, 5.703, 7.77], [2.127, 9.773, 9.342], [5.654, 4.928, 6.96], [6.681, 10.021, 9.069], [6.126, 1.031, 9.317], [8.955, 1.479, 15.404], [3.568, 5.066, 11.749], [1.618, 4.824, 9.46], [6.353, 4.644, 8.406], [8.553, 8.902, 7.652], [10.247, 2.469, 15.251], [1.719, 0.686, 8.751], [7.903, 0.418, 12.138], [7.359, 6.038, 11.967], [8.53, 1.049, 10.805], [4.916, 1.3, 10.328], [1.288, 2.444, 12.794], [2.967, 1.622, 6.182], [2.766, 3.223, 5.871], [8.082, 9.222, 9.149], [2.188, 3.916, 8.24], [8.084, 7.924, 10.127], [1.715, 1.32, 11.733], [8.873, 7.211, 5.623], [7.969, 4.474, 8.617], [9.904, 9.843, 5.611], [2.728, 4.519, 6.824], [4.867, 3.354, 20.222], [0.227, 0.651, 6.152], [0.451, 7.987, 6.992], [4.494, 1.259, 5.688], [0.941, 10.514, 12.282], [9.137, 10.245, 9.975], [8.51, 4.394, 10.124], [2.654, 8.278, 9.643], [1.581, 1.576, 10.116], [6.137, 8.395, 11.876], [8.563, 2.838, 6.229], [9.609, 2.168, 11.103], [8.208, 5.837, 6.199], [7.392, 1.8, 9.956], [2.876, 1.287, 7.776], [5.795, 1.865, 12.786], [8.455, 3.114, 7.842], [5.592, 3.574, 6.095], [9.603, 4.329, 12.596], [9.53, 8.482, 6.438], [0.432, 0.506, 7.767], [6.58, 5.996, 6.152], [1.726, 0.815, 5.49], [1.623, 7.693, 10.722], [4.114, 5.325, 7.086], [0.811, 6.047, 8.778], [7.326, 1.817, 5.813], [7.527, 7.579, 11.688], [3.731, 8.42, 12.883], [4.557, 1.984, 11.755], [4.639, 7.827, 11.696], [1.43, 6.865, 7.526], [6.99, 0.93, 13.392], [1.761, 5.754, 6.375], [9.687, 3.794, 11.085], [0.612, 4.111, 10.452], [8.563, 4.352, 5.543], [4.707, 6.206, 11.804], [5.712, 1.647, 7.927], [4.158, 8.301, 10.227], [5.797, 2.002, 6.356], [8.614, 8.239, 12.675], [2.737, 7.598, 8.157], [9.898, 2.016, 5.848], [8.518, 3.299, 23.494], [9.992, 10.298, 24.878], [0.248, 4.282, 17.534], [9.994, 3.298, 24.878], [2.155, 8.548, 23.775], [8.232, 6.316, 18.587], [0.788, 5.046, 25.246], [3.268, 6.798, 23.491], [2.266, 1.517, 21.594], [5.989, 6.8, 23.297], [8.847, 1.549, 25.307], [3.596, 5.048, 25.305], [8.516, 6.801, 23.495], [9.864, 4.736, 20.572], [1.334, 10.22, 20.912], [7.04, 5.854, 16.54], [0.787, 8.549, 25.249], [1.919, 5.03, 21.571], [5.988, 10.298, 23.298], [7.423, 7.075, 20.626], [1.537, 0.9, 16.788], [9.824, 8.067, 18.709], [0.741, 3.297, 23.29], [6.036, 1.548, 25.254], [3.27, 3.298, 23.49], [8.847, 8.55, 25.307], [4.742, 3.297, 24.881], [1.692, 8.333, 21.529], [7.405, 1.549, 23.782], [3.595, 1.549, 25.304], [2.804, 4.76, 17.611], [10.16, 0.875, 20.837], [7.407, 5.049, 23.781], [3.905, 2.199, 17.862], [2.388, 7.507, 14.145], [9.079, 4.504, 18.693], [0.739, 10.297, 23.292], [3.009, 10.444, 19.649], [0.739, 6.799, 23.292], [8.848, 5.051, 25.306], [3.488, 1.878, 19.819], [7.403, 8.55, 23.784], [2.157, 5.046, 23.775], [7.165, 5.258, 21.505], [0.637, 6.501, 21.217], [1.306, 6.116, 17.277], [2.559, 9.258, 15.208], [4.739, 10.298, 24.882], [0.681, 6.56, 19.161], [8.093, 9.015, 18.98], [9.408, 7.536, 20.721], [6.182, 9.093, 18.254], [2.156, 1.548, 23.775], [9.992, 6.799, 24.878], [1.615, 5.94, 15.293], [6.036, 5.047, 25.251], [7.273, 8.69, 21.649], [4.74, 6.797, 24.881], [5.991, 3.297, 23.297], [1.946, 2.801, 17.267], [4.662, 9.693, 17.123], [8.371, 6.148, 14.965], [3.594, 8.548, 25.303], [6.354, 0.468, 19.087], [0.787, 1.549, 25.246], [7.275, 1.66, 21.714], [0.638, 9.458, 19.098], [2.478, 3.184, 15.338], [6.556, 3.384, 21.18], [3.267, 10.298, 23.491], [8.516, 10.299, 23.494], [6.035, 8.548, 25.256], [9.608, 10.512, 14.969], [7.592, 4.689, 13.552], [7.906, 2.039, 14.194], [4.054, 5.978, 19.017], [8.07, 1.358, 16.73], [6.508, 2.317, 17.841], [2.493, 9.587, 17.623], [0.886, 4.121, 14.063], [7.73, 3.166, 19.51], [2.588, 5.339, 13.008], [4.136, 6.952, 15.088], [0.504, 8.028, 13.666], [1.244, 0.704, 14.635], [2.827, 7.359, 17.875], [9.165, 8.222, 14.878], [6.064, 4.763, 15.055], [10.524, 8.709, 11.65], [3.989, 4.9, 15.647], [5.0, 8.924, 15.141], [6.786, 8.031, 16.529], [3.288, 1.093, 12.194], [5.332, 5.371, 17.499], [4.234, 3.571, 11.755], [7.842, 4.126, 17.116], [5.712, 7.526, 19.472], [10.355, 7.66, 16.801], [6.502, 10.236, 14.298], [1.77, 2.702, 19.329], [0.528, 3.001, 21.151], [8.104, 10.512, 20.718]]}, "run_times": ["melt and quench of 2 cells with the learned potential PET-MAD, 64 runs (174 atoms): 2,222 to 5,512 s each on 4 vCPUs (AMD EPYC, Intel Xeon).", "r²SCAN relaxation, 128 runs (174 atoms): 111 to 937 s each on 16 vCPUs (AMD EPYC, Intel Xeon).", "HSE06 single point, 4 runs (174 atoms): 446 to 554 s each on 16 vCPUs (AMD EPYC)."]}